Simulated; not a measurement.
{"formula": "BaOs4Sb12", "space_group": "Im-3", "property": "Bader charges", "method": {"name": "r²SCAN, with Bader's analysis of the density", "program": "our DFT code", "known_error": "In our tests on over 100 crystals, our DFT code's and VASP's mean charges of an element differed by 0.01 e in the median, and by about 0.3 e at most, in perchlorates, where our DFT code's match a calculation with all the electrons."}, "notes": ["A Bader charge is not an oxidation state: in a salt it's usually smaller, and in an alloy it also counts how the atoms share the space.", "Our own script averages the atoms' charges, and gives any maximum of the density on a bond between two like atoms of a non-metal or metalloid to those atoms.", "Electrons between the atoms, as in an electride, count as an atom's unless the density has a maximum there.", "The values leave out spin–orbit coupling."], "structure": {"cell": {"a": 9.402}, "sites": [["Ba", "2a", 0, 0, 0], ["Os", "8c", 0.25, 0.25, 0.25], ["Sb", "24g", 0, 0.1586, 0.3433]], "relaxed_in": "r²SCAN", "starting_structure": "a calculated one from the Materials Project"}, "values": {"mean_charges_e": {"Ba": 1.28, "Os": -0.69, "Sb": 0.12}, "mean_basin_volumes_Å3": {"Ba": 25.2, "Os": 22.0, "Sb": 25.2}}, "ground_state": {"method": "r²SCAN", "program": "our DFT code", "energy_above_hull_meV_per_atom": 0, "magnetic_order": "none"}, "notes_on_the_results": {"notes": ["The remaining notes are on the crystal's structure and ground state.", "The ground state's Fermi level lies about 0.8 eV below a gap of about 0.8 eV, with 2 holes between them for every 17 atoms."]}, "run_times": {"this_property": ["Our DFT code, r²SCAN single point with Bader charges (17 atoms, 6×6×6 k-mesh): 47 s on 4 vCPUs (AMD EPYC)."]}}